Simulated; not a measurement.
{"formula": "NbSe2", "space_group": "P-3m1", "property": "Raman spectrum", "method": {"name": "harmonic modes at Γ, from force constants by displacements in r²SCAN+rVV10", "program": "The DFT code, with our own scripts for the modes and their symmetries", "known_error": "In our tests on 8 metals, half of 23 measured Raman lines were met within 2.1%, but three were 13 to 15% off."}, "notes": ["The lines' areas aren't calculated.", "The k-points can move a metal's low modes far: in our tests a denser mesh raised one by half in one metal, and made a large imaginary one real in another.", "Wavevectors q are in the reciprocal axes of the conventional cell."], "caution": "Some of these results are doubtful; see the notes after them.", "values": {"lines_allowed_by_symmetry": 2, "strongest_line_cm-1": null, "strongest_line_percent_of_area": null, "strongest_line_efficiency_1e-9_per_cm_per_sr": null, "total_efficiency_1e-9_per_cm_per_sr": null, "lines": [{"frequency_cm-1": 152, "symmetry": "Eg", "kinetic_energy_and_motion": "Se 100%"}, {"frequency_cm-1": 222, "symmetry": "A1g", "kinetic_energy_and_motion": "Se 100%"}], "optical_modes_by_where_symmetry_allows_them": {"Raman": "A1g + Eg", "infrared": "A2u + Eu"}}, "structure": {"cell": {"a": 3.486, "c": 6.28}, "sites": [["Nb", "1a", 0, 0, 0], ["Se", "2d", "1/3", "2/3", 0.2626]], "relaxed_in": "r²SCAN+rVV10", "starting_structure": "a calculated one from the Materials Project"}, "ground_state": {"method": "r²SCAN+rVV10", "program": "dft", "energy_above_hull_meV_per_atom": 47, "magnetic_order": "none"}, "notes_on_the_results": {"notes": ["In r²SCAN+rVV10 the crystal has no gap, so any laser would be in resonance.", "Its harmonic spectrum, by frozen waves, has a mode of 24i cm⁻¹ at q = (1/6, 1/6, 0), so the crystal may distort at 0 K, and all of this is for the undistorted structure.", "The remaining notes are on the crystal's structure and ground state.", "The crystal lies 47 meV per atom above another structure of this formula, a measured one (COD 1539310) in space group P6_3/mmc."]}, "run_times": {"this_property": ["r²SCAN+rVV10 finite-difference Γ-point phonons with their ground state (3 atoms, 3,600 k-points): 60 s on 16 vCPUs (AMD EPYC)."]}}